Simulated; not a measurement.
{"formula": "RbAlS3", "space_group": "Cc", "property": "relaxed structure and formation energy", "method": {"name": "r²SCAN+rVV10", "program": "dft"}, "notes": ["A learned potential took the relaxation's first steps, and DFT finished it. No distortion of lower symmetry was looked for, except any that an order of spins or orbitals brings, so the crystal may be unstable against one.", "The hull is built from a list of measured and predicted phases of these elements, in the same method. Most of those were relaxed by a learned potential and then loosely by DFT, which in a few left the potential's cell as it was.", "A label such as S1 counts that element's sites, in the structure's order.", "The formation energy is relative to bcc Rb, fcc Al and orthorhombic S₈.", "Our list of phases has no other structure of this formula, so none was compared.", "The gap in r²SCAN+rVV10 is typically 20 to 30% too narrow, by our tests."], "structure": {"cell": {"a": 7.727, "b": 12.08, "c": 6.423, "beta": 116.72}, "sites": [["Rb", "4a", 0, 0.166, 0], ["Al", "4a", 0.0308, 0.4752, 0.6001], ["S", "4a", 0.2084, 0.427, 0.9717], ["S", "4a", 0.2658, 0.0737, 0.5627], ["S", "4a", 0.4032, 0.173, 0.8638]], "relaxed_in": "r²SCAN+rVV10", "before_relaxation": {"source": "a calculated one from the Alexandria database", "space_group": "Cc", "cell": {"a": 8.191, "b": 12.316, "c": 6.49, "beta": 116.48}, "sites": [["Rb", "4a", 0, 0.1615, 0], ["Al", "4a", 0.0225, 0.476, 0.5964], ["S", "4a", 0.1909, 0.428, 0.9663], ["S", "4a", 0.271, 0.0723, 0.5633], ["S", "4a", 0.3968, 0.1697, 0.8615]]}}, "values": {"formation_energy_eV_per_atom": -1.176, "energy_above_hull_meV_per_atom": 57, "cohesive_energy_eV_per_atom": 3.94, "band_gap_eV": 2.71, "gap_is_direct": false, "least_direct_gap_eV": 2.83, "density_g_per_cm3": 2.59, "volume_Å3_per_atom": 26.78, "magnetic_order": "none", "dimensions_of_bonding": 3, "is_polar": true, "nearest_neighbours_Å": {"S–S": 2.11, "Al–S": 2.23, "Rb–S": 3.31}, "neighbours": {"Rb": "8 S at 3.31 to 3.74 Å [3 more S at 4.28 to 4.31 Å]", "Al": "4 S (2 at 2.23, 1 at 2.27 and 1 at 2.29 Å) [AlS₄ tetrahedron, angles 104 to 113°]", "S1": "2 Al at 2.23 Å (94° apart) and 3 Rb (1 at 3.31, 1 at 3.58 and 1 at 3.62 Å)", "S2": "1 S at 2.11 Å, 1 Al at 2.29 Å (S–S–Al 98°) and 3 Rb (1 at 3.44, 1 at 3.47 and 1 at 3.74 Å)", "S3": "1 S at 2.11 Å, 1 Al at 2.27 Å (S–S–Al 93°) and 2 Rb at 3.37 and 3.60 Å"}, "shortest_distances_of_other_pairs_Å": {"Al–Al": 3.27}, "lowest_mixture_of_other_formulas": [{"formula": "RbAlS2", "space_group": "C2/c", "share_of_atoms": 0.8, "formation_energy_eV_per_atom": -1.541, "structure_is_from": "Alexandria"}, {"formula": "S", "share_of_atoms": 0.2}], "energy_above_that_mixture_meV_per_atom": 57}, "notes_on_the_results": {"notes": ["Through its 4 S, Al shares corners with 2 Al (Al–S–Al 94°). That count leaves out Rb.", "The relaxed crystal is itself among the listed phases, one from Alexandria.", "No moments survive from a start with parallel spins.", "The band gap is indirect, from Γ to a point near k = (0, 0, 0.33). The least direct gap lies at a point near k = (0.03, 0, 0.22). Here k is in the reciprocal axes of the conventional cell."], "on_the_method": {"known_error": "On compounds with a large volume per atom in our tests, it missed measured formation enthalpies by 0.06 eV per atom and volumes by 1.7% on average. Its competing phases and elements may have used any of our builds. Put on one zero, their energies agreed within 0.13 meV per atom in nine of ten, but about one magnetic run in fifty ended in another state."}}, "run_times": {"relaxation_and_ground_state": ["The learned potential PET-MAD, first guess at the structure, which DFT may not use (10 atoms): 21 s on 4 vCPUs (Intel Xeon).", "r²SCAN+rVV10 single point, 2 runs (10 atoms): 15 s (36 k-points, spin-polarised) and 15 s (150 k-points) on 4 vCPUs (Intel Xeon).", "r²SCAN+rVV10 relaxation (10 atoms, 36 k-points, 7 steps): 14 s on 4 vCPUs (Intel Xeon 6975P-C).", "r²SCAN+rVV10 single point with band energies, 3 runs (10 atoms, 36 k-points): from 7 s (bands at 25 k-points) to 14 s (bands at 98 k-points) on 4 vCPUs, summing to 31 s.", "Together these used 6.4 vCPU-minutes."]}}